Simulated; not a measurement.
{"formula": "EuIrGe3", "space_group": "I4mm", "property": "the elastic constants, and the bulk, shear and Young's moduli", "method": {"name": "small strains, starting from the crystal as relaxed in r²SCAN+D4", "program": "our DFT code", "run_in": "r²SCAN+D4", "as_run": ["Our DFT code strained the relaxed crystal, in r²SCAN+D4."], "in_general": "The cell is strained slightly along each independent direction, its atoms are relaxed, and the elastic constants are read from the stresses, in the ground state's own method and magnetic order. The moduli are Hill's means for a dense polycrystal at 0 K. They say how a perfect crystal gives at first, and nothing of when it yields or breaks. Our DFT code, VASP or ABINIT gives the forces and stresses, and our own scripts fit the constants to them. Outside our DFT code they also relax the atoms, and they correct VASP's stress for its cutoff."}, "notes": ["Our DFT code strained the relaxed crystal, in r²SCAN+D4."], "structure": {"cell": {"a": 4.409, "c": 10.023}, "sites": [["Eu", "2a", 0, 0, 0], ["Ir", "2a", 0, 0, 0.3465], ["Ge", "2a", 0, 0, 0.5839], ["Ge", "4b", 0, 0.5, 0.2414]], "relaxed_in": "r²SCAN+D4", "starting_structure": "a calculated one from the Materials Project"}, "values": {"bulk_modulus_in_GPa": 105, "shear_modulus_in_GPa": 49, "Young's_modulus_in_GPa": 128}, "notes_on_the_results": {"notes": ["Elastic constants in GPa (atoms relaxed under strains of about 2%, x along a and y in the plane of a and b, averaged over magnetic domains): C₁₁ = 181, C₁₂ = 53.5, C₁₃ = 75.4, C₃₃ = 180, C₄₄ = 44.7, C₆₆ = 46.6.", "A polycrystal, by Hill's mean: bulk modulus 105 GPa, shear modulus 49.2 GPa, Young's modulus 128 GPa, Poisson's ratio 0.30.", "A scan of these strained cells with the program dftd4 found no sharp step in D4."]}, "run_times": {"this_calculation": ["Our DFT code, r²SCAN+D4 relaxation in a fixed cell for the elastic constants, 9 runs (10 atoms, 11×11×11 k-mesh, spin-polarised): from 6.1 min (3 steps) to 34 min (5 steps) on 16 vCPUs, summing to 2.2 h.", "dftd4, D4 dispersion coefficients under strain (10 atoms): 2 s on 4 vCPUs (AMD EPYC).", "Together these used 36 vCPU-hours."]}}